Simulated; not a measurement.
{"formula": "LaPt4Si", "space_group": "Cmcm", "property": "optical response and colour of a metal", "method": {"name": "r²SCAN", "program": "dft", "known_error": "In our tests on 21 metals, its reflectance near 633 nm missed the measured one by 4 percentage points in the median, but by 19 to 28 in copper, TiN and AuAl₂, and in an earlier test by 38 in VN."}, "notes": ["The spectrum is that of independent particles, without local fields or spin–orbit coupling. The free electrons' damping isn't calculated, but taken as 0.1 eV. The transitions between bands are smeared by 0.1 eV, and their lifetimes, which would smooth peaks and dips, are left out.", "A reflectance is a flat surface's at normal incidence, and the colour is that of its mirror reflection in daylight. They and ε are means over polarisations. The film is free-standing and has that mean ε, and the sunlight is AM1.5G. The sphere is far smaller than the wavelength, and a value for a range is a mean over photon energy.", "r²SCAN misplaces the f levels of La, so the transitions from or to them are unreliable.", "The lowest plasmon is taken as the first energy at which ε₁ rises through zero with an ε₂ under 2, or under 5 if that zero is sharp. The strongest peak of energy loss can lie far higher. Over 8 eV ε₁ often grazes zero, so the plasmon can be many eV wide, and another zero could have counted. Its energy hasn't been tested against measurement."], "caution": "The crystal's structure or ground state is in some doubt; see the notes after the results.", "values": {"unscreened_plasma_energy_of_free_electrons_eV": 3.49, "least_unscreened_plasma_energy_over_polarisations_eV": 2.66, "polarisation_of_plasmon_and_onset": "along c", "lowest_plasmon_eV": 20.4, "interband_onset_eV": null, "reflectance_percent": {"450 nm": 52, "550 nm": 54, "633 nm": 54, "650 nm": 54}, "permittivity_at_633_nm": {"ε1": 1.8, "ε2": 23}, "interband_ε2": {"0.5 eV": 43, "0.75 eV": 49, "1 eV": 44, "1.25 eV": 34, "1.5 eV": 27, "2 eV": 23, "3 eV": 14, "5 eV": 8.8}, "colour_CIELAB": {"L*": 79, "a*": -1, "b*": 2, "C*": 3}, "sunlight_absorbed_by_an_opaque_piece_percent": 42, "daylight_through_a_10_nm_film_percent": 21, "width_of_hyperbolic_range_eV": 0.0, "absorption_of_a_small_sphere_in_water_um2_per_um3": {"400 to 700 nm": 14, "700 to 1350 nm": 4.6}, "mean_interband_ε2_from_800_to_2500_nm": 40}, "structure": {"cell": {"a": 4.01, "b": 15.565, "c": 6.789}, "sites": [["La", "4c", 0, 0.3981, 0.25], ["Pt", "4a", 0, 0, 0], ["Pt", "4c", 0, 0.5852, 0.25], ["Pt", "8f", 0, 0.1858, 0.0475], ["Si", "4c", 0, 0.7359, 0.25]], "relaxed_in": "r²SCAN", "starting_structure": "a calculated one from the Alexandria database"}, "ground_state": {"method": "r²SCAN", "program": "dft", "energy_above_hull_meV_per_atom": 121, "magnetic_order": "none"}, "notes_on_the_results": {"notes": ["The free electrons' plasma energy is 3.49 eV (2.8 along a, 2.7 along b and 4.6 along c). The plasmon is given for light polarised along c, where the crystal conducts best. That polarisation's ε₁ first rises through zero at 1.85 eV, but with an ε₂ of 17 that is too damped to count as a plasmon. The lowest zero that is sharp, or has little loss, is the plasmon at 20.40 eV.", "Up to 8 eV, the mean ε₂ of the transitions between bands has a local peak of 49 at 0.8 eV. For light polarised along c, the ε₂ of the transitions between bands is already over 1 at 0.3 eV, the lowest energy that is looked at, so no onset is given. A clear window, in which it stays under 1 just above the plasmon, is looked for only where the plasmon lies under 5 eV.", "At 633 nm, by axis, ε is 4.7 + 22i along a, −0.94 + 31i along b and 1.6 + 17i along c. Depending on the polarisation, it reflects 52% along a, 61% along b and 49% along c, a contrast of 12 points.", "The absorption of a small sphere of it in water has no strong, clear peak between 0.5 and 5 eV, but rises to 52 μm² per μm³ by 5 eV. The sphere's plasmon needs ε₁ near −3.5 and a small ε₂.", "From 0.37 eV to 1.84 eV, ε₁ is negative for one polarisation and positive for another, and that is the widest of several such stretches. But to count as hyperbolic it has to be larger in size than ε₂ in both, and no such range is 0.05 eV wide. Within that stretch it comes nearest at 0.51 eV, where ε is 24 + 50i along a, 17 + 39i along b and −34 + 68i along c.", "The remaining notes are on the crystal's structure and ground state.", "Another structure of this formula, one built by analogy with a form of LaNi₄Si, in space group Cmmm, lies 36 meV per atom below the crystal."]}, "run_times": {"this_property": ["r²SCAN single point with independent-particle optics (12 atoms, 360 k-points, 180-point k-mesh for the optics, 216 bands, k·p interpolation between the k-points): 4.8 min on 4 vCPUs (Intel Xeon)."]}}